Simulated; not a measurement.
{"formula": "YFeBN", "space_group": "P4/nmm", "property": "magnetocrystalline anisotropy and orbital moments", "method": {"name": "r²SCAN with spin–orbit coupling, in the projected form, by second variation, summed by tetrahedra", "program": "dft", "known_error": "On 20 ferromagnetic metals in our tests, given their measured structures and orders, it had the measured easy direction for 16 and the anisotropy constant within a factor of two for 10, but another order can reverse its sign. r²SCAN has no unique form for spins that can tilt. On 60 random magnets with small cells, in the DFT code but with smearing, older PAW data and coarser k-meshes, the spin–orbit part in its multicollinear form, which we trust less, differed from the projected form's by a median of 21%, and had the other sign for 6. In the projected form, second variation came within 10% of self-consistent runs for 56 of the 58 of those that had both."}, "notes": ["The anisotropy is for 0 K, and includes the dipolar energy. We haven't tested the orbital moments against measurements.", "The remaining notes are on the crystal's structure and ground state.", "r²SCAN can give a metal moments that are too large, or that the real one lacks, and can choose the wrong order."], "structure": {"origin_choice": 2, "cell": {"a": 3.445, "c": 7.796}, "sites": [["Y", "2c", 0.25, 0.25, 0.334], ["Fe", "2a", 0.75, 0.25, 0], ["B", "2c", 0.25, 0.25, 0.8277], ["N", "2c", 0.25, 0.25, 0.6396]], "relaxed_in": "r²SCAN", "starting_structure": "a calculated one from the Alexandria database"}, "values": {"anisotropy_constant_MJ_per_m3": -0.084, "anisotropy_energy_meV_per_magnetic_atom": -0.024, "easy_plane_at_right_angles_to": "c", "direction_is_clear_of_the_k_point_error": true, "orbital_moments_μB": {"spins along c": {"Y": 0.0, "Fe": 0.04}, "spins along a": {"Y": -0.004, "Fe": 0.035}}}, "ground_state": {"method": "r²SCAN", "program": "dft", "energy_above_hull_meV_per_atom": 41, "magnetic_order": "antiferromagnetic"}, "notes_on_the_results": {"notes": ["In the calculated order, spins are parallel out to 7.70 Å, and opposed in all of the Fe–Fe pairs at 7.80 Å and in all at 8.17 Å. The real crystal's pattern can be another.", "Spin–orbit coupling is added to the collinear state by second variation. In r²SCAN the spin moments within atomic spheres are Y ±0.04, Fe ±1.93, B ±0.05 μB.", "The spins lie in the plane at right angles to c. Along c they cost 0.0242 meV per magnetic atom more, so K = −0.084 MJ/m³, to within about 0.015 from the k-points and how they are summed.", "In meV per magnetic atom, the energy along a less that along c is made of +0.070 from spin–orbit coupling in second variation with smearing, −0.001 from removing the smearing and −0.094 from the dipolar fields between the atoms (without a sample's shape). Half the change in each element's spin–orbit energy is Y +0.000, Fe +0.073, B +0.000, N +0.001. That splits what two elements cause together equally between them, and would add up to the first part if second order were exact.", "Orbital moments are means over a site's atoms, projected on orthogonalised (Löwdin) atomic orbitals, in second variation, and positive where parallel to the atom's spin.", "The dipolar part is summed over the spin density of the run without spin–orbit coupling. It leaves out each atom's field on itself, taking an atom to be all the points that lie nearest to it. With touching spheres as the atoms, it would be −0.096 meV per magnetic atom, in place of −0.094.", "In its projected form, r²SCAN sees the spin density only along the direction that is being tested, so a tilt of the spins away from that direction has no exchange field.", "The finest k-mesh has 2,904 points. The directions' energies are summed on it by tetrahedra, which have no smearing but converge more slowly with the k-mesh. The density, the spin and orbital moments and the elements' shares have a Gaussian smearing of 0.1 eV. The PAW data and the cutoff, of 561 eV, are the defaults of the DFT code."]}, "run_times": {"this_property": ["r²SCAN single point (16 atoms, 363 k-points, spin-polarised): 16 s on 4 vCPUs (Intel Xeon).", "NumPy and SciPy, dipolar sum over the spin density: 5 s on 4 vCPUs (Intel Xeon).", "r²SCAN single point with force-theorem magnetic anisotropy, continued from the converged state (16 atoms, 363 k-points, 2,904-point k-mesh for the non-self-consistent bands, spin-polarised): 4.3 min on 4 vCPUs (Intel Xeon).", "Together these used 19 vCPU-minutes."]}}